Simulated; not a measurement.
{"formula": "Cs3ReF8", "space_group": "P6_3mc", "property": "relaxed structure and formation energy", "method": {"name": "r²SCAN", "program": "dft", "known_error": "On oxides and halides in our tests, it missed measured formation enthalpies by 0.07 eV per atom and volumes by 1% on average. Its competing phases and elements may have used any of our builds. Put on one zero, their energies agreed within 0.13 meV per atom in nine of ten, but about one magnetic run in fifty ended in another state."}, "notes": ["A learned potential took the relaxation's first steps, and DFT finished it. No distortion of lower symmetry was looked for, except any that an order of spins or orbitals brings, so the crystal may be unstable against one.", "The values with spin–orbit coupling rest on a further run, with no atom moved and the spins started along c. All the others leave it out.", "The hull is built from a list of measured and predicted phases of these elements, in the same method. Most of those were relaxed by a learned potential and then loosely by DFT, which in a few left the potential's cell as it was.", "In our tests the cohesive energies of 22 transition metals missed by 0.4 eV per atom on average, and a compound carries its elements' errors in proportion.", "A label such as F1 counts that element's sites, in the structure's order.", "The formation energy is relative to bcc Cs, hcp Re and F₂ molecules.", "With spin–orbit coupling a gap in r²SCAN is usually too narrow, so it needn't be nearer the real one than the gap without.", "The magnetic orders were compared without spin–orbit coupling, which is strong on Re, and can change which is lowest.", "r²SCAN can choose the wrong magnetic order, or give one to a crystal that really has none."], "caution": "Some of these results are doubtful; see the notes after them.", "values": {"formation_energy_eV_per_atom": -2.799, "energy_above_hull_meV_per_atom": 0, "cohesive_energy_eV_per_atom": 4.18, "band_gap_eV": 2.26, "gap_is_direct": false, "least_direct_gap_eV": 2.62, "density_g_per_cm3": 5.09, "volume_Å3_per_atom": 20.04, "magnetic_order": "ferromagnetic", "kind_of_order_is_decided_in_this_method": false, "net_moment_μB_per_formula_unit": 2.0, "formation_energy_with_spin_orbit_eV_per_atom": -2.793, "band_gap_with_spin_orbit_eV": 2.01, "dimensions_of_bonding": 3, "is_polar": true, "nearest_neighbours_Å": {"Re–F": 1.94, "Cs–F": 2.99}, "neighbours": {"Cs": "10 F at 2.99 to 3.53 Å [1 more F at 4.06 Å]", "Re": "7 F (4 at 1.94 and 3 at 1.96 Å)", "F1": "6 Cs (3 at 2.99 and 3 at 3.02 Å)", "F2": "1 Re at 1.94 Å and 3 Cs at 3.13 Å", "F3": "1 Re at 1.96 Å and 3 Cs (2 at 2.99 and 1 at 3.08 Å)", "F4": "1 Re at 1.94 Å and 4 Cs (2 at 3.22 and 2 at 3.53 Å)"}, "lowest_mixture_of_other_formulas": [{"formula": "Cs2ReF8", "space_group": "Pnma", "share_of_atoms": 0.458, "formation_energy_eV_per_atom": -2.741, "structure_is_by_analogy": true}, {"formula": "Cs2ReF6", "space_group": "P-3m1", "share_of_atoms": 0.375, "formation_energy_eV_per_atom": -2.798, "structure_is_from": "the Materials Project"}, {"formula": "CsF", "space_group": "Fm-3m", "share_of_atoms": 0.167, "formation_energy_eV_per_atom": -2.856, "structure_is_from": "the Materials Project"}], "energy_above_that_mixture_meV_per_atom": -17}, "structure": {"cell": {"a": 8.937, "c": 6.953}, "sites": [["Cs", "6c", 0.1584, 0.8416, 0], ["Re", "2b", "1/3", "2/3", 0.4933], ["F", "2a", 0, 0, 0.2539], ["F", "2b", "1/3", "2/3", 0.773], ["F", "6c", 0.2115, 0.7885, 0.5724], ["F", "6c", 0.4301, 0.5699, 0.3167]], "relaxed_in": "r²SCAN", "before_relaxation": {"source": "a guess, made by putting other elements into another crystal's structure, and relaxing or resizing it with learned potentials", "space_group": "P6_3mc", "cell": {"a": 8.89, "c": 6.937}, "sites": [["Cs", "6c", 0.1588, 0.8412, 0], ["Re", "2b", "1/3", "2/3", 0.496], ["F", "2a", 0, 0, 0.2493], ["F", "2b", "1/3", "2/3", 0.7771], ["F", "6c", 0.2115, 0.7885, 0.5743], ["F", "6c", 0.4306, 0.5694, 0.3179]]}}, "notes_on_the_results": {"notes": ["The lowest orders that were compared lie within 1 meV per magnetic atom of each other, so in this method the crystal would order only below about 10 K, if at all, unless other pairs of spins couple more strongly.", "Another structure of this formula, one from Alexandria in space group P6_3mc too but with its atoms arranged differently, lies 14 meV per atom above the crystal.", "The relaxed crystal is itself among the listed phases, one built by analogy with a form of K₃TaF₈.", "The magnetic order is undecided, since the lowest states are too close to rank with confidence.", "The band gap runs from the top of the valence bands at K in the majority spin to the bottom of the conduction bands at A in the other. The least direct gap within one spin lies at a point near k = (0.33, 0.33, 0.33). Here k is in the reciprocal axes of the conventional cell.", "Without a U, the gap in r²SCAN of a compound with moments on an open d shell can be several times too narrow."]}, "run_times": {"relaxation_and_ground_state": ["The learned potential PET-MAD, first guess at the structure, which DFT may not use (24 atoms): 23 s on 4 vCPUs (AMD EPYC).", "r²SCAN single point, 6 runs (24 atoms): from 18 s (3×3×3 k-mesh, light settings) to 91 s (4×4×4 k-mesh, spin-polarised, light settings) on 4 vCPUs (Intel Xeon), summing to 5.1 min.", "r²SCAN single point, 5 runs (spin-polarised): from 37 s to 54 s (both of those: 48 atoms, 24 k-points, light settings) on 16 vCPUs (Intel Xeon), summing to 3.6 min.", "r²SCAN relaxation (24 atoms, 36 k-points, spin-polarised, 5 steps): 21 s on 16 vCPUs (Intel Xeon).", "r²SCAN single point with band energies, 3 runs (24 atoms, spin-polarised): from 29 s (3×3×3 k-mesh, bands at 18 k-points) to 91 s (150 k-points, bands at 40 k-points) on 16 vCPUs (Intel Xeon), summing to 2.6 min.", "r²SCAN+SOC single point with band energies, 2 runs (24 atoms, 3×3×3 k-mesh): 39 s (with a search for the band edges over many further k-points) and 50 s (bands at 18 k-points) on 16 vCPUs (Intel Xeon).", "Together these used 2.5 vCPU-hours."]}}